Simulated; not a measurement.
{"formula": "VSiO(PO4)2", "space_group": "P4/ncc", "property": "band gap", "method": {"name": "HSE06, without phonons or spin–orbit coupling", "program": "dft", "known_error": "In our tests on seven magnetic oxides of Ti or V, HSE06's gap was 0.9 to 2.2 eV wider than the measured one."}, "notes": ["Excitations within a partly filled d shell can absorb light far below this gap.", "The remaining notes are on the crystal's structure and ground state.", "r²SCAN+U can choose the wrong magnetic order, or give one to a crystal that really has none.", "A U can give moments to a compound with one d electron that really has none, as it does the metal SrVO₃, and VO₂, whose ions really pair."], "caution": "The crystal's structure or ground state is in some doubt; see the notes after the results.", "structure": {"origin_choice": 2, "cell": {"a": 8.739, "c": 8.151}, "sites": [["V", "4c", 0.25, 0.25, 0.1445], ["Si", "4b", 0.75, 0.25, 0], ["P", "8f", 0.0706, 0.9294, 0.25], ["O", "4c", 0.25, 0.25, 0.4489], ["O", "16g", 0.0886, 0.0963, 0.6902], ["O", "16g", 0.1094, 0.6905, 0.6115]], "relaxed_in": "r²SCAN+U (U = 1 eV on V)", "starting_structure": "a measured one from the Crystallography Open Database"}, "values": {"band_gap_eV": 4.3, "gap_type": "indirect, but nearly direct", "valence_top_at": "M", "conduction_bottom_at": "X", "least_direct_gap_eV": 4.32, "least_direct_gap_at": "M", "sizes_of_the_largest_moments_within_atomic_spheres_μB": {"V": 0.72, "O": 0.12}}, "ground_state": {"method": "r²SCAN+U", "program": "dft", "energy_above_hull_meV_per_atom": 6, "band_gap_eV": 2.61, "magnetic_order": "antiferromagnetic", "kind_of_order_is_decided_in_this_method": false}, "notes_on_the_results": {"notes": ["The remaining notes are on the crystal's structure and ground state.", "The magnetic order is undecided, since the lowest states are too close to rank with confidence.", "The gap depends on the order: in r²SCAN+U and on the same k-points, another state, with a net moment of 1.0 μB per formula unit, has a gap that is 0.11 eV narrower."]}, "run_times": {"this_property": ["HSE06 single point with band energies (52 atoms, 3×3×3 k-mesh, bands at 5 k-points, spin-polarised): 2.2 min on 32 vCPUs (AMD EPYC)."]}}